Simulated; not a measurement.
{"material": "amorphous C₈₂H₁₈ at 1.945 g/cm³", "family": "covalent amorphous films", "design": {"base": "C", "second": "H", "second_percent": 18, "third": null, "third_percent": 0, "fourth": null, "fourth_percent": 0, "packing": 63}, "nominal_atomic_percent": {"C": 82.0, "H": 18.0}, "method": "One cell of this glass, which learned potentials quenched from the melt and DFT then relaxed. One cell's values scatter about the glass's. Springs hindered gas molecules from forming while it was hot, and where there is Si they also hinder any O from bonding to C or H. The density is an input. So fast a quench leaves far more dangling bonds than a real film has, and the composition may really crystallise or unmix. VASP then calculated the cells in r²SCAN+rVV10 at one k-point, without spin. A cell counts as relaxed if no force is over 0.15 eV/Å. A learned potential proposes how the ions follow a strain or a field, and directions in which it slides are pinned. That can leave one cell's modulus a fifth too high. The moduli are Voigt's averages, an upper bound. Neighbours are counted within 0.4 Å of the sum of their covalent radii but not across four-membered rings, and their means are over the atoms other than hydrogen. The mean bond length averages each kind of bond's median, and leaves out bonds to hydrogen. The formation energy is from the elements' crystals and molecules, whose runs had their own cutoff and k-meshes, with no correction. The electrons' responses are plain r²SCAN's. The spectrum is of independent electrons on a finer mesh, with the empty bands raised by HSE06's shift. The index is at 633 nm, from ε∞ in a finite field, with that spectrum's dispersion. A defect's absorption can pull a cell's index below √ε∞.", "check_against_measurements": {"summary": "Against measurements on deposited films, at their measured densities, this method's mean error, and its root-mean-square error in a change, were: Young's modulus 15% high and 31% (9 cases, and 4 with no value); index 31% high and 76% (10 cases, and 7 with no value); dielectric constant κ 4% low and 23% (13 cases, and 1 with no value). Over amorphous materials of all sorts, they were 1% high and 2% for 50 bond lengths, and 1% high and 13% for 53 coordination numbers. The index did no better than predicting no change. No formation energy or thermal conductivity was compared.", "properties": {"Young's modulus": {"bar": "missed, with an error in a change of 31%, against a bar of 22% and 143% for predicting no change", "least_change_taken_as_resolved": "37%"}, "dielectric constant κ": {"bar": "missed, with an error in a change of 23%, against a bar of 15% and 40% for predicting no change", "least_change_taken_as_resolved": "27%"}, "mean bond length": {"bar": "missed, with an error in a change of 2.7% among films, against a bar of 2% and 22% for predicting no change", "least_change_taken_as_resolved": "4%"}, "mean coordination number": {"bar": "missed, with an error in a change of 13% (15% among films), against a bar of 10% and 69% for predicting no change", "least_change_taken_as_resolved": "17%"}}, "failed": {"refractive index": "an error in a change of 76%, against a bar of 3.5% and 18% for predicting no change"}}, "atoms_in_the_cell": {"C": 92, "H": 20}, "density_g_per_cm3": 1.945, "youngs_modulus_gpa": 203.893, "mean_coordination": 3.065, "mean_bond_length_angstrom": 1.45, "formation_energy_ev_per_atom": 0.397, "pressure_gpa": -4.331, "bulk_modulus_gpa": 135.807, "shear_modulus_gpa": 81.572, "hse06_gap_between_levels_at_gamma_ev": 0.812, "failures": ["It gave no response to a field. Its ε∞ was very uneven or far too large, as a level in the gap can make it, and is left out."], "structure_from_the_learned_potential": {"cubic_cell_side_angstrom": 9.867, "positions_angstrom": {"C": [[0.939, 0.728, 5.893], [1.248, 7.896, 0.041], [6.471, 7.233, 8.299], [2.418, 3.262, 4.142], [1.005, 3.97, 1.828], [9.133, 1.997, 0.76], [6.806, 6.158, 5.659], [8.01, 1.165, 0.528], [6.313, 3.405, 3.049], [8.069, 3.812, 9.207], [5.362, 5.189, 1.078], [0.968, 9.34, 6.627], [3.098, 1.274, 2.661], [4.702, 3.913, 1.419], [2.438, 4.586, 3.683], [9.074, 5.605, 4.025], [6.941, 1.142, 3.746], [2.477, 2.884, 5.529], [7.834, 5.256, 9.151], [0.484, 1.613, 1.432], [7.857, 9.052, 2.432], [9.804, 3.571, 5.494], [7.251, 5.28, 6.75], [4.637, 1.529, 2.796], [1.808, 4.949, 2.477], [2.023, 1.597, 6.149], [5.08, 7.48, 3.534], [5.519, 7.229, 9.439], [1.188, 2.604, 2.135], [3.697, 5.491, 9.087], [1.102, 6.881, 6.458], [3.646, 3.492, 0.6], [6.533, 8.312, 7.436], [3.449, 9.495, 0.805], [5.484, 0.973, 4.023], [9.675, 1.042, 5.031], [1.631, 7.911, 8.595], [8.285, 4.578, 3.454], [7.205, 5.96, 8.111], [6.461, 0.344, 8.931], [6.194, 3.122, 7.628], [8.244, 7.597, 2.576], [2.582, 0.377, 1.684], [9.836, 4.995, 5.11], [3.858, 2.399, 7.225], [2.681, 0.303, 8.204], [1.682, 9.199, 7.819], [9.36, 2.499, 4.761], [1.044, 6.628, 0.864], [5.001, 0.687, 5.26], [1.9, 6.233, 1.865], [4.644, 6.981, 4.73], [3.151, 4.244, 9.454], [3.489, 0.264, 9.349], [9.053, 3.366, 0.277], [0.238, 8.102, 6.096], [7.94, 0.032, 3.583], [7.614, 6.7, 1.434], [9.036, 9.744, 4.45], [0.1, 4.331, 0.818], [3.585, 4.932, 6.756], [1.175, 0.341, 1.276], [5.569, 0.747, 6.697], [0.658, 9.172, 0.539], [6.064, 9.71, 7.613], [7.024, 4.625, 2.758], [2.868, 1.353, 7.232], [7.468, 9.76, 1.136], [6.498, 9.362, 0.201], [9.811, 5.731, 0.58], [2.194, 2.279, 3.09], [9.707, 8.305, 4.555], [5.451, 6.132, 5.56], [0.849, 5.625, 6.008], [5.486, 8.312, 0.366], [3.042, 5.918, 7.773], [5.135, 3.019, 2.467], [8.952, 7.127, 3.706], [6.066, 4.383, 6.989], [8.456, 6.046, 0.359], [5.202, 2.112, 7.29], [3.219, 3.566, 6.539], [6.591, 5.544, 1.811], [7.225, 1.506, 9.229], [8.552, 3.058, 3.635], [7.218, 2.45, 3.601], [4.808, 5.961, 9.822], [2.019, 6.843, 7.628], [7.217, 2.809, 8.595], [4.417, 8.632, 1.346], [4.284, 8.26, 2.682], [4.964, 5.094, 6.447]], "H": [[3.915, 0.673, 5.295], [7.074, 8.18, 6.511], [9.506, 9.304, 0.202], [2.824, 5.357, 4.333], [1.382, 4.897, 6.59], [0.397, 3.383, 6.453], [9.164, 7.979, 6.654], [7.005, 7.419, 0.935], [5.062, 0.985, 1.942], [4.261, 1.032, 9.31], [6.072, 7.204, 3.223], [7.429, 6.848, 5.123], [3.204, 2.528, 0.778], [0.805, 8.398, 4.033], [8.986, 2.762, 2.678], [3.625, 7.171, 5.058], [3.364, 8.622, 3.132], [2.321, 3.857, 8.88], [2.707, 6.885, 2.162], [8.193, 4.763, 6.622]]}}, "structure_relaxed_by_dft": {"cubic_cell_side_angstrom": 9.867, "positions_angstrom": {"C": [[0.948, 0.749, 5.879], [1.186, 7.909, 0.045], [6.434, 7.208, 8.304], [2.389, 3.316, 4.184], [0.994, 4.01, 1.836], [9.151, 2.005, 0.773], [6.824, 6.187, 5.683], [8.026, 1.169, 0.543], [6.311, 3.437, 3.032], [8.087, 3.783, 9.173], [5.348, 5.224, 1.067], [0.915, 9.371, 6.608], [3.109, 1.312, 2.677], [4.694, 3.939, 1.401], [2.335, 4.649, 3.746], [9.081, 5.608, 4.002], [6.943, 1.156, 3.718], [2.528, 2.899, 5.581], [7.804, 5.212, 9.161], [0.512, 1.635, 1.466], [7.871, 9.053, 2.413], [9.801, 3.571, 5.474], [7.258, 5.269, 6.751], [4.638, 1.579, 2.801], [1.761, 5.002, 2.505], [2.034, 1.599, 6.164], [5.091, 7.501, 3.571], [5.507, 7.235, 9.453], [1.207, 2.657, 2.151], [3.668, 5.533, 9.077], [1.02, 6.902, 6.475], [3.633, 3.523, 0.582], [6.537, 8.287, 7.441], [3.516, 9.591, 0.776], [5.478, 1.018, 4.023], [9.695, 1.059, 4.973], [1.561, 7.933, 8.598], [8.306, 4.58, 3.414], [7.158, 5.927, 8.135], [6.512, 0.314, 8.912], [6.232, 3.091, 7.565], [8.253, 7.594, 2.553], [2.624, 0.451, 1.681], [9.822, 4.985, 5.104], [3.85, 2.372, 7.35], [2.581, 0.314, 8.219], [1.604, 9.221, 7.82], [9.372, 2.503, 4.719], [1.009, 6.648, 0.869], [5.001, 0.737, 5.268], [1.86, 6.282, 1.887], [4.66, 7.068, 4.783], [3.109, 4.297, 9.458], [3.493, 9.72, 9.284], [9.07, 3.351, 0.264], [0.197, 8.136, 6.061], [7.945, 0.051, 3.553], [7.635, 6.72, 1.404], [9.067, 9.775, 4.391], [0.107, 4.328, 0.787], [3.619, 4.949, 6.761], [1.208, 0.367, 1.319], [5.552, 0.732, 6.706], [0.649, 9.155, 0.657], [6.075, 9.69, 7.609], [7.044, 4.639, 2.707], [2.839, 1.328, 7.297], [7.496, 9.768, 1.136], [6.548, 9.347, 0.186], [9.819, 5.727, 0.53], [2.204, 2.339, 3.129], [9.719, 8.31, 4.513], [5.47, 6.206, 5.621], [0.75, 5.639, 6.078], [5.537, 8.309, 0.408], [3.02, 5.98, 7.753], [5.119, 3.067, 2.465], [8.967, 7.118, 3.681], [6.096, 4.329, 6.92], [8.459, 6.016, 0.346], [5.187, 2.076, 7.328], [3.264, 3.528, 6.614], [6.598, 5.57, 1.776], [7.271, 1.483, 9.205], [8.559, 3.063, 3.597], [7.215, 2.466, 3.567], [4.791, 5.983, 9.818], [1.961, 6.871, 7.641], [7.269, 2.774, 8.534], [4.497, 8.676, 1.394], [4.318, 8.325, 2.703], [4.965, 5.109, 6.431]], "H": [[3.908, 0.747, 5.287], [7.147, 8.164, 6.555], [9.446, 9.227, 0.485], [2.697, 5.428, 4.408], [1.254, 4.916, 6.699], [0.374, 3.367, 6.44], [9.104, 8.031, 6.592], [7.064, 7.455, 0.88], [5.066, 1.043, 1.939], [4.278, 9.154, 8.79], [6.072, 7.184, 3.253], [7.465, 6.861, 5.147], [3.209, 2.545, 0.742], [0.824, 8.392, 3.993], [8.993, 2.728, 2.646], [3.658, 7.324, 5.132], [3.424, 8.736, 3.169], [2.248, 3.923, 8.912], [2.666, 6.94, 2.184], [8.219, 4.783, 6.642]]}}, "run_times": ["melt and quenches on learned NEPs in LAMMPS, and an anneal on PET-MAD-S 1.6, 6 runs (111 to 112 atoms): 5,737 to 7,498 s each on 4 vCPUs (AMD EPYC).", "r²SCAN+rVV10 relaxation in VASP, 5 runs (111 to 112 atoms): 191 to 812 s each on 16 vCPUs (AMD EPYC, Intel Xeon).", "r²SCAN response to a field in VASP, 2 runs (112 atoms): 935 to 3,145 s each on 16 vCPUs (AMD EPYC, Intel Xeon).", "a step, with no result, 2 runs: 6,762 to 9,021 s each on 16 vCPUs (AMD EPYC).", "r²SCAN+rVV10 force constants in VASP, 2 runs (112 atoms): 505 to 613 s each on 16 vCPUs (AMD EPYC).", "r²SCAN+rVV10 elastic constants in VASP, 5 runs (111 to 112 atoms): 555 to 1,205 s each on 16 vCPUs (AMD EPYC).", "HSE06 levels in VASP, 3 runs (111 to 112 atoms): 48 to 202 s each on 16 vCPUs (AMD EPYC, Intel Xeon).", "r²SCAN optical spectrum in VASP, 3 runs (111 to 112 atoms): 160 to 271 s each on 16 vCPUs (AMD EPYC, Intel Xeon).", "r²SCAN response to a field in VASP, with no result: 50 s on 16 vCPUs (AMD EPYC)."]}